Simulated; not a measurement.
{"material": "amorphous AlTaO₄ on monolayer WS₂", "family": "amorphous insulators on monolayer channels", "design": {"channel": "WS2", "host": "Ta", "guest": "Al", "share": 0.5, "nitrogen": 0}, "what": "one periodic stack of amorphous AlTaO₄ and monolayer WS₂, with two interfaces", "formula": "Al20Ta20W12H8O84S24", "method": "A stack is periodic, with one perfect trigonal prismatic sheet of 12 formula units between the two faces of a film of the insulator. The film was melted and quenched alone by the learned potential PET-MAD, with every mass set to 25 u, and four hydrogens on each face, which extra anions balance (two H₂O in an oxide). Restraints kept it within 21 Å, the anions apart, and each hydrogen on an anion near its face. That potential, with D3's dispersion, laid the sheet on the film and set the stack's height. Then r²SCAN+rVV10 relaxed its atoms for up to about eight steps at Γ, and r²SCAN at one other k-point lined up the sheet and the film's middle by the potentials at their atoms. The insulator's edges are medians over 6 cells of the glass alone, which PET-MAD quenched and r²SCAN relaxed. They are from PBE0 with 1/ε∞ of exact exchange, in one snapshot of PET-MAD's zero-point and 300 K vibrations. The sheet is cut from the 2H crystal, as r²SCAN+rVV10 relaxes that. Its edges are the free sheet's in HSE06, each moved as spin–orbit coupling moves r²SCAN's. The code is our DFT code, but for the crystal, the spin–orbit shifts and the glass's ε∞, which are VASP's.", "check_against_measurements": {"summary": "This method failed its check, against 20 barriers for holes by photoemission on MoS₂ and WS₂ of one or more layers. A change of insulator was 1.31 eV off (root mean square), where 0.5 was allowed and predicting no change gives 1.28. The values were 1.0 eV off, and the worst, one each of TiO₂ and ZnO, 2.5 eV. Three changes of channel on silica were 0.95 eV off, against 0.57. Six conduction edges by internal photoemission were from 0.4 eV too low to 1.4 eV too high. These figures are from before hydrogen was tethered to the anions in the melt. The channel's gap, which the barrier for electrons subtracts, is unchecked, as are the density, the permittivity and the bonds.", "properties": {}}, "caveats": ["The barriers rest on the dipoles of the film's faces, which the potential and the assumed amount of hydrogen set, and the standard errors leave that out. The potential feels no long-range field, and nothing keeps a film unpolarised. So a stack's barriers are for the film's middle, between faces whose own can differ by 2 eV. An insulator that is grown on a sheet may meet it quite differently, and its screening of the sheet's gap isn't included.", "A stack has a gap if r²SCAN gives it over 0.3 eV at its one k-point. The others are averaged in, and the mean is unsound if they are the majority.", "By our own rule, a cell is partly crystallised if its cations' strongest Bragg peak is over half a perfect crystal's. Glassy ones have 0.15 to 0.4 of it, and some lie between.", "The hybrid's gaps of these glasses can miss those of real films by about 2 eV either way. Silica's is 9.9 eV against a measured 8.9 (Afanas'ev and Stesmans, 2000).", "The quick quench leaves defects in some films, such as molecules of water, or silicon with under four anions."], "against_photoemission": "This very pair wasn't compared. In the check's Al₂O₃ on monolayer WS₂, the barrier for holes is 0.32 eV above one group's measured value. This design may miss by another amount.", "this_stack": {"electron_barrier_ev": 1.41, "hole_barrier_ev": 2.861, "r2scan_gap_at_one_k_point_ev": 2.47}, "mean_of_all_stacks": {"electron_barrier_ev": 1.162, "hole_barrier_ev": 3.11, "percent_with_a_gap": 100.0}, "partly_crystallised": false, "strongest_bragg_peak_of_the_cations": 0.229, "closest_pair_across_without_hydrogen": {"atoms": "S–O", "angstrom": 2.97}, "hydrogens_on_no_anion": 0, "oxygens_with_two_or_more_hydrogens": 0, "quench_ps": 14.4, "structure_from_learned_potential": {"lattice_angstrom": [[10.97, 0.0, 0.0], [-5.485, 9.5, 0.0], [0.0, 0.0, 26.785]], "sites_fractional": [["W", 0.1337, 0.6641, 0.0662], ["S", 0.8004, 0.3296, 0.0076], ["S", 0.8013, 0.3304, 0.1241], ["W", 0.3001, 0.9961, 0.0662], ["S", 0.9671, 0.6641, 0.0081], ["S", 0.9669, 0.6635, 0.1245], ["W", 0.1349, 0.1638, 0.0658], ["S", 0.8012, 0.8313, 0.0076], ["S", 0.8007, 0.8308, 0.1244], ["W", 0.3015, 0.4964, 0.0657], ["S", 0.968, 0.1636, 0.0077], ["S", 0.9687, 0.1647, 0.1241], ["W", 0.4672, 0.8296, 0.0668], ["S", 0.1343, 0.4976, 0.008], ["S", 0.1336, 0.4968, 0.1234], ["W", 0.4677, 0.3306, 0.0653], ["S", 0.1343, 0.9966, 0.0078], ["S", 0.1343, 0.9976, 0.1245], ["W", 0.6344, 0.6635, 0.0659], ["S", 0.3005, 0.3303, 0.0069], ["S", 0.3018, 0.3297, 0.1234], ["W", 0.801, 0.9971, 0.0662], ["S", 0.4676, 0.6641, 0.0077], ["S", 0.4671, 0.6622, 0.1245], ["W", 0.6339, 0.1631, 0.0662], ["S", 0.301, 0.8295, 0.0082], ["S", 0.3, 0.8302, 0.1247], ["W", 0.8002, 0.4968, 0.0659], ["S", 0.4662, 0.1621, 0.008], ["S", 0.4673, 0.1641, 0.1241], ["W", 0.9671, 0.8303, 0.0662], ["S", 0.6345, 0.4974, 0.0071], ["S", 0.6336, 0.4966, 0.124], ["W", 0.9672, 0.3297, 0.0656], ["S", 0.6331, 0.9958, 0.0086], ["S", 0.635, 0.9978, 0.1247], ["Ta", 0.8231, 0.1486, 0.5739], ["Ta", 0.0493, 0.7177, 0.6392], ["Ta", 0.2191, 0.4693, 0.8458], ["Ta", 0.6609, 0.8238, 0.657], ["O", 0.7237, 0.9983, 0.3544], ["O", 0.212, 0.662, 0.3896], ["O", 0.0438, 0.6154, 0.9032], ["O", 0.4259, 0.1918, 0.2978], ["Al", 0.2723, 0.0513, 0.599], ["Al", 0.9621, 0.2264, 0.706], ["Al", 0.9151, 0.4069, 0.7807], ["O", 0.783, 0.2478, 0.6206], ["O", 0.3895, 0.2076, 0.8522], ["Al", 0.8325, 0.942, 0.7704], ["O", 0.777, 0.7781, 0.3124], ["O", 0.605, 0.5551, 0.4636], ["O", 0.0899, 0.4753, 0.4739], ["Ta", 0.4603, 0.2628, 0.6834], ["Ta", 0.1887, 0.2, 0.7473], ["O", 0.1031, 0.8984, 0.6043], ["O", 0.2395, 0.1835, 0.3656], ["O", 0.6997, 0.491, 0.5703], ["O", 0.8334, 0.714, 0.8713], ["Ta", 0.8989, 0.3818, 0.4616], ["O", 0.9991, 0.2099, 0.352], ["O", 0.3046, 0.6752, 0.8565], ["O", 0.4369, 0.8977, 0.4526], ["O", 0.4098, 0.1081, 0.6417], ["O", 0.785, 0.0937, 0.9124], ["O", 0.106, 0.0105, 0.5015], ["Ta", 0.1142, 0.1843, 0.5137], ["O", 0.8623, 0.5337, 0.7801], ["O", 0.9723, 0.1134, 0.7512], ["O", 0.4022, 0.281, 0.7518], ["O", 0.5098, 0.0165, 0.8284], ["Ta", 0.8228, 0.1951, 0.3598], ["O", 0.9448, 0.3644, 0.2958], ["Ta", 0.0702, 0.5483, 0.3321], ["O", 0.7929, 0.832, 0.4253], ["O", 0.6939, 0.2579, 0.3375], ["O", 0.1938, 0.9907, 0.259], ["O", 0.3787, 0.7577, 0.5613], ["O", 0.8512, 0.2897, 0.5226], ["O", 0.05, 0.2649, 0.5647], ["Al", 0.6063, 0.6272, 0.2974], ["O", 0.9568, 0.4248, 0.3869], ["O", 0.5067, 0.5851, 0.5695], ["O", 0.4076, 0.4886, 0.8641], ["O", 0.2503, 0.4712, 0.6165], ["Ta", 0.5821, 0.3399, 0.3249], ["O", 0.2331, 0.1779, 0.6772], ["O", 0.7169, 0.6934, 0.6433], ["Al", 0.1406, 0.2495, 0.3895], ["O", 0.6424, 0.4432, 0.851], ["O", 0.3094, 0.3525, 0.5034], ["O", 0.5208, 0.3912, 0.3813], ["O", 0.3178, 0.9524, 0.3657], ["O", 0.5914, 0.1547, 0.9035], ["Al", 0.7174, 0.8365, 0.3669], ["O", 0.0112, 0.6718, 0.5583], ["O", 0.0735, 0.2107, 0.4498], ["O", 0.8946, 0.5398, 0.6497], ["O", 0.2226, 0.5773, 0.2932], ["O", 0.0562, 0.7957, 0.701], ["O", 0.1155, 0.3924, 0.8986], ["O", 0.9615, 0.1701, 0.6446], ["Ta", 0.2337, 0.0353, 0.3291], ["Ta", 0.1906, 0.7534, 0.8639], ["Al", 0.2878, 0.8393, 0.4147], ["O", 0.305, 0.9712, 0.5453], ["O", 0.8033, 0.262, 0.8175], ["O", 0.6442, 0.3198, 0.6968], ["O", 0.1577, 0.8026, 0.4614], ["Al", 0.0524, 0.8448, 0.7615], ["Ta", 0.4608, 0.5385, 0.5033], ["O", 0.7269, 0.9076, 0.718], ["Al", 0.434, 0.4875, 0.3702], ["O", 0.5116, 0.6657, 0.2487], ["O", 0.8762, 0.806, 0.7776], ["O", 0.23, 0.4013, 0.2196], ["Ta", 0.6991, 0.0931, 0.8494], ["O", 0.8652, 0.7483, 0.5019], ["O", 0.729, 0.961, 0.6088], ["Al", 0.3271, 0.6566, 0.6163], ["O", 0.0869, 0.4697, 0.8001], ["Al", 0.8384, 0.5869, 0.5332], ["O", 0.1996, 0.6923, 0.6406], ["Al", 0.8097, 0.8794, 0.4899], ["O", 0.4777, 0.4081, 0.6451], ["Al", 0.8032, 0.3661, 0.6678], ["Al", 0.231, 0.5502, 0.4332], ["O", 0.6373, 0.049, 0.5394], ["Ta", 0.4592, 0.3855, 0.8235], ["Al", 0.6091, 0.5412, 0.608], ["Al", 0.7819, 0.6521, 0.4398], ["O", 0.5897, 0.5551, 0.7793], ["O", 0.8312, 0.5091, 0.4738], ["O", 0.7912, 0.1986, 0.4284], ["Ta", 0.1229, 0.8548, 0.5221], ["O", 0.2356, 0.3233, 0.8035], ["O", 0.8332, 0.6257, 0.3833], ["O", 0.0049, 0.6577, 0.3068], ["O", 0.1487, 0.3314, 0.704], ["O", 0.3785, 0.6324, 0.4718], ["O", 0.0487, 0.9061, 0.3449], ["O", 0.5561, 0.6701, 0.3614], ["O", 0.4685, 0.7299, 0.6581], ["O", 0.1197, 0.7764, 0.8054], ["O", 0.1512, 0.0263, 0.7694], ["O", 0.8956, 0.0421, 0.522], ["O", 0.6663, 0.5043, 0.2862], ["O", 0.6299, 0.8064, 0.5051], ["Al", 0.3293, 0.522, 0.264], ["Ta", 0.1638, 0.2826, 0.6293], ["Ta", 0.7611, 0.6061, 0.8108], ["O", 0.4147, 0.467, 0.3051], ["O", 0.2836, 0.9282, 0.894], ["Al", 0.9095, 0.7368, 0.3334], ["O", 0.2671, 0.4361, 0.3967], ["O", 0.8905, 0.332, 0.7187], ["O", 0.2253, 0.1831, 0.5825], ["O", 0.7517, 0.973, 0.8199], ["Ta", 0.5054, 0.8752, 0.5135], ["Al", 0.4301, 0.0813, 0.8699], ["H", 0.1743, 0.4212, 0.197], ["H", 0.5458, 0.7264, 0.22], ["H", 0.9969, 0.3364, 0.2741], ["H", 0.2672, 0.049, 0.236], ["H", 0.8582, 0.0696, 0.9119], ["H", 0.8079, 0.6672, 0.9032], ["H", 0.6314, 0.2152, 0.9319], ["H", 0.0399, 0.5263, 0.911]]}, "structure_after_r2scan": {"lattice_angstrom": [[10.97, 0.0, 0.0], [-5.485, 9.5, 0.0], [0.0, 0.0, 26.785]], "sites_fractional": [["W", 0.0968, 0.637, 0.0698], ["S", 0.7641, 0.3044, 0.0113], ["S", 0.7637, 0.3027, 0.1282], ["W", 0.2635, 0.9695, 0.0695], ["S", 0.9293, 0.637, 0.0119], ["S", 0.9304, 0.6369, 0.1288], ["W", 0.098, 0.1365, 0.0693], ["S", 0.7643, 0.8037, 0.0111], ["S", 0.763, 0.8034, 0.1284], ["W", 0.2637, 0.4692, 0.0689], ["S", 0.9316, 0.1365, 0.0113], ["S", 0.9315, 0.1368, 0.1282], ["W", 0.4303, 0.8034, 0.0693], ["S", 0.0963, 0.4703, 0.0108], ["S", 0.0972, 0.4696, 0.1276], ["W", 0.4307, 0.3036, 0.069], ["S", 0.0966, 0.9689, 0.0109], ["S", 0.0979, 0.9707, 0.1284], ["W", 0.5971, 0.6367, 0.0694], ["S", 0.2639, 0.3029, 0.01], ["S", 0.2648, 0.3027, 0.1272], ["W", 0.764, 0.9703, 0.0695], ["S", 0.4307, 0.6368, 0.0105], ["S", 0.4294, 0.6359, 0.1276], ["W", 0.597, 0.1363, 0.0695], ["S", 0.2631, 0.8025, 0.0109], ["S", 0.2641, 0.8036, 0.1282], ["W", 0.7634, 0.4703, 0.0702], ["S", 0.4299, 0.136, 0.0109], ["S", 0.4303, 0.1369, 0.1279], ["W", 0.9305, 0.8037, 0.0701], ["S", 0.5981, 0.4708, 0.0108], ["S", 0.596, 0.4698, 0.1283], ["W", 0.9305, 0.3028, 0.0694], ["S", 0.5974, 0.9699, 0.0108], ["S", 0.5969, 0.9697, 0.1281], ["Ta", 0.8315, 0.153, 0.5713], ["Ta", 0.0557, 0.7222, 0.6388], ["Ta", 0.2167, 0.4681, 0.8447], ["Ta", 0.6708, 0.83, 0.6558], ["O", 0.7506, 0.0112, 0.3503], ["O", 0.2258, 0.6677, 0.3901], ["O", 0.0344, 0.6306, 0.9071], ["O", 0.4373, 0.1958, 0.2956], ["Al", 0.2794, 0.0555, 0.5976], ["Al", 0.9662, 0.2266, 0.7041], ["Al", 0.9223, 0.4141, 0.777], ["O", 0.794, 0.255, 0.6176], ["O", 0.3958, 0.2139, 0.8505], ["Al", 0.8366, 0.9496, 0.7706], ["O", 0.7948, 0.7864, 0.3097], ["O", 0.6108, 0.5621, 0.459], ["O", 0.0991, 0.4765, 0.4714], ["Ta", 0.4692, 0.2669, 0.6821], ["Ta", 0.1954, 0.2042, 0.7453], ["O", 0.1104, 0.9019, 0.6034], ["O", 0.2596, 0.1925, 0.3665], ["O", 0.707, 0.4944, 0.5678], ["O", 0.8415, 0.7187, 0.868], ["Ta", 0.9086, 0.3879, 0.4587], ["O", 0.0262, 0.2339, 0.3512], ["O", 0.2916, 0.6706, 0.8605], ["O", 0.4457, 0.9028, 0.4523], ["O", 0.417, 0.1129, 0.6399], ["O", 0.812, 0.1395, 0.9117], ["O", 0.1125, 0.0132, 0.5003], ["Ta", 0.1238, 0.1889, 0.513], ["O", 0.8662, 0.5382, 0.7762], ["O", 0.9795, 0.1181, 0.7503], ["O", 0.4093, 0.286, 0.7501], ["O", 0.5212, 0.03, 0.8276], ["Ta", 0.8442, 0.2084, 0.356], ["O", 0.966, 0.3781, 0.2929], ["Ta", 0.0865, 0.5599, 0.331], ["O", 0.8074, 0.8414, 0.4242], ["O", 0.7113, 0.265, 0.3325], ["O", 0.1997, 0.9952, 0.2587], ["O", 0.3895, 0.7657, 0.5623], ["O", 0.8604, 0.2935, 0.5195], ["O", 0.0598, 0.2734, 0.5632], ["Al", 0.6239, 0.6334, 0.2963], ["O", 0.968, 0.4365, 0.3847], ["O", 0.5195, 0.5915, 0.5683], ["O", 0.4076, 0.4925, 0.8625], ["O", 0.261, 0.4778, 0.6159], ["Ta", 0.5965, 0.3448, 0.3211], ["O", 0.2428, 0.1852, 0.6752], ["O", 0.7302, 0.702, 0.6417], ["Al", 0.1628, 0.2618, 0.3894], ["O", 0.6475, 0.4511, 0.8491], ["O", 0.3201, 0.3593, 0.5034], ["O", 0.5448, 0.3958, 0.3796], ["O", 0.3279, 0.9554, 0.3643], ["O", 0.5922, 0.158, 0.9043], ["Al", 0.7383, 0.8472, 0.3646], ["O", 0.0192, 0.675, 0.5572], ["O", 0.0883, 0.2158, 0.4485], ["O", 0.8996, 0.5443, 0.6482], ["O", 0.2442, 0.5899, 0.2957], ["O", 0.063, 0.7986, 0.7009], ["O", 0.1018, 0.373, 0.8933], ["O", 0.9688, 0.1709, 0.6426], ["Ta", 0.2478, 0.0437, 0.3284], ["Ta", 0.185, 0.7571, 0.8664], ["Al", 0.2978, 0.8446, 0.4139], ["O", 0.3124, 0.9762, 0.5438], ["O", 0.8097, 0.2722, 0.8147], ["O", 0.652, 0.3195, 0.6953], ["O", 0.1664, 0.8083, 0.4599], ["Al", 0.057, 0.849, 0.7613], ["Ta", 0.4719, 0.5444, 0.5025], ["O", 0.7361, 0.9161, 0.7166], ["Al", 0.4602, 0.4966, 0.3721], ["O", 0.5231, 0.6683, 0.2492], ["O", 0.8814, 0.8137, 0.776], ["O", 0.229, 0.3981, 0.2271], ["Ta", 0.7104, 0.109, 0.8496], ["O", 0.8729, 0.7521, 0.501], ["O", 0.7362, 0.9657, 0.607], ["Al", 0.3353, 0.6628, 0.6167], ["O", 0.0936, 0.4741, 0.7962], ["Al", 0.8476, 0.59, 0.5314], ["O", 0.2059, 0.6964, 0.6406], ["Al", 0.8206, 0.8853, 0.4887], ["O", 0.4923, 0.4154, 0.6445], ["Al", 0.8106, 0.3698, 0.6654], ["Al", 0.2456, 0.5567, 0.4333], ["O", 0.6462, 0.0535, 0.5373], ["Ta", 0.4632, 0.3918, 0.822], ["Al", 0.6219, 0.5483, 0.607], ["Al", 0.7929, 0.6574, 0.4381], ["O", 0.5929, 0.5592, 0.7771], ["O", 0.8402, 0.5161, 0.4713], ["O", 0.8071, 0.2068, 0.4247], ["Ta", 0.1304, 0.8581, 0.5207], ["O", 0.2421, 0.3291, 0.8008], ["O", 0.8502, 0.6381, 0.3817], ["O", 0.0261, 0.6733, 0.3053], ["O", 0.1528, 0.3336, 0.7019], ["O", 0.387, 0.6409, 0.4746], ["O", 0.0618, 0.9195, 0.3456], ["O", 0.5783, 0.6788, 0.3606], ["O", 0.4785, 0.7343, 0.6576], ["O", 0.1177, 0.777, 0.8063], ["O", 0.1592, 0.0307, 0.7672], ["O", 0.9055, 0.048, 0.5215], ["O", 0.6818, 0.5103, 0.2829], ["O", 0.6404, 0.8115, 0.504], ["Al", 0.3442, 0.5261, 0.2669], ["Ta", 0.1709, 0.2882, 0.628], ["Ta", 0.7661, 0.6109, 0.8077], ["O", 0.4335, 0.4718, 0.3068], ["O", 0.2887, 0.9341, 0.8936], ["Al", 0.9285, 0.7492, 0.3319], ["O", 0.2929, 0.4469, 0.399], ["O", 0.8981, 0.3358, 0.7158], ["O", 0.2313, 0.186, 0.5809], ["O", 0.7589, 0.9842, 0.8203], ["Ta", 0.5134, 0.8773, 0.5128], ["Al", 0.435, 0.0865, 0.8693], ["H", 0.1802, 0.4212, 0.2024], ["H", 0.554, 0.7469, 0.227], ["H", 0.0247, 0.353, 0.2732], ["H", 0.2716, 0.0549, 0.2354], ["H", 0.9148, 0.1905, 0.9086], ["H", 0.8173, 0.673, 0.9001], ["H", 0.6343, 0.2095, 0.9345], ["H", 0.0214, 0.5417, 0.9193]]}, "definitions": "The barrier for holes is the channel's valence edge less the insulator's, and that for electrons is the insulator's conduction edge less the channel's. By our own rule, the glass's valence edge passes over one filled level for every 20 anions, which in oxides usually puts it 0.2 to 0.7 eV under the highest, and with nitrogen can put it further. Its conduction edge passes over up to as many empty levels that are spread over fewer than ten atoms.", "run_times": ["r²SCAN and HSE06 on the channel in our DFT code, 2 runs (3 to 12 atoms): 22 to 28 s each on 16 vCPUs (AMD EPYC, Intel Xeon).", "melt, quench and vibrations of the glass with PET-MAD, 6 runs (108 atoms): 1,697 to 1,790 s each on 4 vCPUs (AMD EPYC).", "r²SCAN relaxation of the glass in our DFT code, 6 runs (108 atoms): 125 to 575 s each on 16 vCPUs (AMD EPYC).", "levels of the glass in our DFT code, once with HSE06 and twice with dielectric-dependent PBE0, 6 runs (108 atoms): 189 to 618 s each on 16 vCPUs (AMD EPYC, Intel Xeon).", "melt and quench of the film with PET-MAD, 16 runs (132 atoms): 754 to 1,590 s each on 4 vCPUs (Intel Xeon).", "relaxation of the sheet on the film with PET-MAD and D3, 16 runs (168 atoms): 321 to 772 s each on 4 vCPUs (AMD EPYC).", "r²SCAN+rVV10 relaxation of the stack in our DFT code, 16 runs (168 atoms): 78 to 304 s each on 16 vCPUs (AMD EPYC, Intel Xeon)."]}